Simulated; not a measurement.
{"material": "AlN with Mg on 25% of the cation sites and Zr on 25% of the cation sites, stress-free", "series": ["AlN with 12 Mg on cation sites and 12 X on cation sites, in a cell of 48 formula units, stress-free: the element X changes", "AlN with n Mg on cation sites and n Zr on cation sites, in a cell of 48 formula units, stress-free: the number n changes", "AlN with 12 X on cation sites and 12 Zr on cation sites, in a cell of 48 formula units, stress-free: the element X changes", "AlN with 12 Mg on cation sites and 12 Zr on cation sites, in a cell of 48 formula units, stress-free: the dopants' arrangement changes"], "method": "Plane-wave PAW DFT in our DFT code, with static nuclei, in a neutral periodic cell of 48 formula units, Al24Mg12Zr12N48. Structures were searched with the learned potential PET-MAD, which also proposed the steps, and relaxed on r²SCAN+rVV10's forces at the k-point (¼, ¼, ¼). Values in r²SCAN, PBEsol and LDA are each relaxed again in that functional, on its own lattice, and HSE06's are single points on the r²SCAN+rVV10 structures. Energies, gaps and charges are taken on four k-points that include Γ, after a search for lower electronic states, which also tries spin in the main method, and in the others if the gap is narrow. A gap is between the last filled and the first empty level there, a defect's included. The smooth cutoff is centred at 570 eV, or 510 eV in HSE06. The cell's size and c/a are free, and it keeps its hexagonal shape. The cations are in one fixed quasi-random arrangement. Coordinations are Hoppe's effective ones, with their weighted bond lengths. The dopants' and vacancies' sites aren't searched again in the reversed state, so it can differ in energy. Uniform reversal is a climbing elastic band on which the columns of atoms along c are held in step. The atoms are otherwise free. A barrier is its top over the starting state. That top wasn't tested for a second unstable direction, so a lower way may lie beside it. The polarisation is half the charge that a reversal moves along c, by Berry phases. Those phases, and the images' and the reversed state's energies, are at (¼, ¼, ¼). The steepest slope is the field along c at which the band's own path would run downhill throughout. Nothing is relaxed in a field, so it only estimates the intrinsic coercive field. Real films switch by nuclei and moving walls, at lower fields. The free path holds no atoms, and its barrier depends on the cell's size. It was searched with PET-MAD, on which its way between the saddles rests. The other methods have only the saddle that is highest in the main one.", "known_errors": ["The checks against measurements give mean differences, for r²SCAN+rVV10 unless another method is named. Our marks were set beforehand. A value's is in brackets, and changes between compositions or stresses have to be within 50% of their size, with 80% going the right way.", "The polarisation, against the remanent one of AlScN, AlBN, AlYN, AlGdN, GaScN and ZnMgO films: 7% off on 15 values (mark 10%); the changes are 37% off; 6 of 6 go the right way. This met our marks.", "The steepest slope of a uniform reversal's energy against its polarisation, in stress-free cells, against alloy films' coercive fields: 4.0 times as large on 9 values (mark 50%). This missed our marks. In clamped AlScN it's 6 times. Films switch by nuclei and moving walls.", "That slope's relative changes, against those of coercive fields: the changes are 39% off; 12 of 14 go the right way. This met our marks.", "Barriers have no measured values. Other dopants weren't checked, nor the effects of vacancies.", "VASP's r²SCAN+rVV10 differs by 1% on 6 barriers (of 228 meV per formula unit on average).", "In undoped crystals, on 24 barriers (of 409 meV per formula unit on average), the differences from the RPA are 3% for r²SCAN+rVV10, 4% for r²SCAN, 8% for PBEsol, 4% for LDA and 2% for HSE06.", "The free path is searched twice, the second time harder, and the lower sound one is kept. ", "Our DFT code warns that the Berry phases' mesh is coarse, but 2×2×4 k-points changed 7 polarisations by 0.2% at most.", "Another quasi-random arrangement of the dopants changed 12 uniform barriers by 4% on average, and 19 meV per formula unit at most."], "starting_state": {"r²SCAN+rVV10": {"a_A": 3.33, "c_A": 5.005, "c_over_a": 1.503, "mean_u": 0.401, "least_and_most_buckling_of_a_column_A": [0.29, 0.64], "volume_per_cation_site_A3": 24.03, "by_element": {"Al": {"coordination": 3.9, "bond_A": 1.906, "bader_charge_e": 2.49}, "Mg": {"coordination": 3.9, "bond_A": 2.079, "bader_charge_e": 1.7}, "Zr": {"coordination": 4.0, "bond_A": 2.073, "bader_charge_e": 2.29}, "N": {"coordination": 3.8, "bond_A": 1.975, "bader_charge_e": -2.24}}}, "gap_eV": {"r²SCAN+rVV10": 2.13, "HSE06": 2.87}}, "uniform_reversal": {"by the layered hexagonal structure": {"motion": "Each buckled layer flattens, and buckles the other way.", "barrier_meV_per_formula_unit": {"r²SCAN+rVV10": 46.5, "r²SCAN": 54.5, "PBEsol": 23.3, "LDA": 18.9, "HSE06": 43.5}, "polarisation_uC_per_cm2": {"r²SCAN+rVV10": 99.2, "r²SCAN": 100.4, "PBEsol": 95.3, "LDA": 94.2}, "steepest_slope_as_a_field_there_and_back_MV_per_cm": {"r²SCAN+rVV10": [7.8, 8.4], "r²SCAN": [8.6, 9.2], "PBEsol": [4.9, 5.5], "LDA": [4.3, 5.0]}, "reversed_state's_energy_meV_per_formula_unit": {"r²SCAN+rVV10": -2.4, "r²SCAN": -2.3, "PBEsol": -3.2, "LDA": -3.2}, "r²SCAN+rVV10": {"anions'_mean_travel_against_the_cations_A": 0.993, "effective_charge_of_an_anion_over_that_travel_e": -3.0, "images": {"charge_switched_uC_per_cm2": [0.0, 7.7, 17.6, 29.9, 46.8, 68.8, 102.3, 131.0, 152.7, 169.1, 181.1, 190.8, 198.3], "energy_meV_per_formula_unit": [0.0, 4.0, 14.9, 28.6, 41.2, 46.3, 43.5, 45.9, 40.8, 27.8, 13.4, 2.0, -2.4], "largest_force_left_eV_per_A": 0.06}}, "top": {"r²SCAN+rVV10": {"a_A": 3.466, "c_A": 4.447, "c_over_a": 1.283, "mean_u": 0.4714, "least_and_most_buckling_of_a_column_A": [0.06, 0.17], "volume_per_cation_site_A3": 23.13, "by_element": {"Al": {"coordination": 4.1, "bond_A": 1.95, "bader_charge_e": 2.5}, "Mg": {"coordination": 4.5, "bond_A": 2.119, "bader_charge_e": 1.7}, "Zr": {"coordination": 4.6, "bond_A": 2.103, "bader_charge_e": 2.3}, "N": {"coordination": 4.2, "bond_A": 2.019, "bader_charge_e": -2.25}}}, "gap_eV": {"r²SCAN+rVV10": 1.33, "HSE06": 2.02}}}}, "lowest_free_path_found": {"search": "PET-MAD relaxed 10 paths, towards 1 reversed state. The one that was kept, by its r²SCAN+rVV10 top, began as the route by the layered hexagonal structure, taken as a moving front. It has 8 high summits in PET-MAD, of which r²SCAN+rVV10 refined 1.", "barrier_meV_per_formula_unit": {"r²SCAN+rVV10": 38.3, "r²SCAN": 46.1, "HSE06": 35.4}, "r²SCAN+rVV10": {"barrier_eV_per_cell": 1.84, "barrier_over_the_lowest_uniform_one": 0.82, "columns_at_the_top": {"under a fifth of the way": 0, "on their way": 24, "over four fifths of the way": 0}}, "top": {"r²SCAN+rVV10": {"a_A": 3.473, "c_A": 4.423, "c_over_a": 1.273, "mean_u": 0.492, "least_and_most_buckling_of_a_column_A": [-0.2, 0.25], "volume_per_cation_site_A3": 23.1, "by_element": {"Al": {"coordination": 4.2, "bond_A": 1.952, "bader_charge_e": 2.5}, "Mg": {"coordination": 4.6, "bond_A": 2.128, "bader_charge_e": 1.7}, "Zr": {"coordination": 4.6, "bond_A": 2.109, "bader_charge_e": 2.3}, "N": {"coordination": 4.2, "bond_A": 2.025, "bader_charge_e": -2.25}}}, "gap_eV": {"r²SCAN+rVV10": 1.31, "HSE06": 2.0}}}, "changes": {"from": "AlN, stress-free", "the barrier to uniform reversal by the layered hexagonal structure, in meV per formula unit": {"r²SCAN+rVV10": -179.7, "r²SCAN": -180.3, "PBEsol": -171.2, "LDA": -175.2, "HSE06": -180.1, "methods_agree_on_the_sign": "yes"}, "the barrier on the lowest free path found, in meV per formula unit": {"r²SCAN+rVV10": -56.7, "r²SCAN": -45.3, "HSE06": -56.6, "methods_agree_on_the_sign": "yes among these, but there is no value in PBEsol and LDA"}, "the polarisation that reverses by the layered hexagonal structure, in μC/cm²": {"r²SCAN+rVV10": -35.8, "r²SCAN": -34.3, "PBEsol": -38.5, "LDA": -41.8, "methods_agree_on_the_sign": "yes"}}, "r²SCAN+rVV10_structure_at_the_top_by_the_layered_hexagonal_structure": {"cell_A": [[10.398, 0.0, 0.0], [0.0, 12.006, 0.0], [0.0, 0.0, 8.893]], "fractional_positions": {"Al": "0.9949 0.0091 0.0073; 0.1610 0.2418 0.9967; 0.9958 0.0088 0.4623; 0.1595 0.2494 0.4712; 0.0032 0.1709 0.7284; 0.1606 0.4037 0.7374; 0.9947 0.6640 0.2414; 0.9950 0.4945 0.4921; 0.9924 0.6594 0.7248; 0.3356 0.1719 0.2466; 0.5009 0.4109 0.2313; 0.5057 0.2498 0.4995; 0.5025 0.9274 0.2356; 0.5019 0.9413 0.7341; 0.8380 0.2429 0.9656; 0.6735 0.9998 0.4837; 0.8365 0.2434 0.5018; 0.6723 0.1667 0.7375; 0.8316 0.4101 0.7319; 0.6656 0.4921 0.9629; 0.8365 0.9132 0.2392; 0.6701 0.4938 0.5058; 0.8331 0.7453 0.4860; 0.6822 0.6583 0.7430", "Mg": "0.0007 0.1673 0.2363; 0.1647 0.4076 0.2245; 0.1706 0.9372 0.2323; 0.1670 0.9393 0.7314; 0.3324 0.0116 0.9799; 0.3374 0.0116 0.4829; 0.3245 0.1708 0.7160; 0.5029 0.4184 0.7331; 0.3306 0.4894 0.9770; 0.3241 0.6587 0.7352; 0.6764 0.9973 0.9831; 0.8382 0.7542 0.9798", "Zr": "0.9975 0.4954 0.9721; 0.1531 0.7655 0.9733; 0.1553 0.7609 0.4882; 0.4952 0.2509 0.9609; 0.5044 0.7578 0.9638; 0.3304 0.6612 0.2213; 0.3273 0.4832 0.4869; 0.5100 0.7541 0.4951; 0.6665 0.1607 0.2282; 0.8280 0.4107 0.2380; 0.6759 0.6612 0.2207; 0.8421 0.9207 0.7297", "N": "0.9830 0.9997 0.2321; 0.1739 0.2398 0.2266; 0.9924 0.1710 0.4741; 0.1473 0.4141 0.4661; 0.9938 0.0168 0.7005; 0.1505 0.2545 0.7042; 0.9984 0.1668 0.9608; 0.1586 0.4011 0.9654; 0.9909 0.5084 0.2189; 0.1524 0.7399 0.2186; 0.9866 0.6560 0.4727; 0.1535 0.9254 0.4657; 0.9945 0.4950 0.7176; 0.1475 0.7463 0.7197; 0.9956 0.6637 0.9581; 0.1507 0.9331 0.9751; 0.3554 0.0133 0.2249; 0.4987 0.2536 0.2194; 0.3379 0.1928 0.4675; 0.5173 0.4114 0.4643; 0.3450 0.0005 0.7147; 0.5184 0.2468 0.7176; 0.3212 0.1814 0.9670; 0.5087 0.4218 0.9706; 0.3436 0.4930 0.2216; 0.5063 0.7593 0.2164; 0.3331 0.6666 0.4685; 0.5178 0.9198 0.4724; 0.3170 0.4884 0.7161; 0.5221 0.7422 0.7230; 0.3288 0.6737 0.9747; 0.5057 0.9217 0.9601; 0.6715 0.9859 0.2289; 0.8326 0.2477 0.2073; 0.6744 0.1661 0.4718; 0.8307 0.4108 0.4804; 0.6670 0.0091 0.7079; 0.8328 0.2504 0.7246; 0.6787 0.1669 0.9657; 0.8229 0.4065 0.9614; 0.6566 0.4908 0.2107; 0.8444 0.7510 0.2284; 0.6777 0.6537 0.4675; 0.8309 0.9083 0.4685; 0.6810 0.5020 0.7234; 0.8346 0.7373 0.7086; 0.6747 0.6537 0.9698; 0.8485 0.9204 0.9687"}}, "notes_on_the_results": {"doubts": ["In PBEsol and LDA no saddle was found near the free path's top, so it has no value there."]}, "run_times": ["one route's r²SCAN+rVV10 relaxations and elastic bands in our DFT code, with starts and steps from PET-MAD (96 atoms): 939 s on 4 vCPUs (AMD EPYC).", "a search for paths with PET-MAD, and its r²SCAN+rVV10 saddles in our DFT code (96 atoms): 2,658 s on 8 vCPUs (AMD EPYC).", "a search for paths with PET-MAD, and its r²SCAN+rVV10 saddles in our DFT code (96 atoms): 3,914 s on 16 vCPUs (AMD EPYC).", "r²SCAN+rVV10 single points in our DFT code, with a search for lower electronic states and Bader charges (96 atoms): 479 s on 8 vCPUs (AMD EPYC).", "the phases, bands and saddle relaxed again in r²SCAN, in our DFT code, with steps from PET-MAD (96 atoms): 867 s on 8 vCPUs (AMD EPYC).", "r²SCAN single points in our DFT code, with a search for lower electronic states (96 atoms): 206 s on 16 vCPUs (AMD EPYC).", "the phases, bands and saddle relaxed again in PBEsol, in our DFT code, with steps from PET-MAD (96 atoms): 649 s on 8 vCPUs (AMD EPYC).", "PBEsol single points in our DFT code, with a search for lower electronic states (96 atoms): 47 s on 16 vCPUs (AMD EPYC).", "the phases, bands and saddle relaxed again in LDA, in our DFT code, with steps from PET-MAD (96 atoms): 870 s on 8 vCPUs (AMD EPYC).", "LDA single points in our DFT code, with a search for lower electronic states (96 atoms): 45 s on 16 vCPUs (AMD EPYC).", "HSE06 single points in our DFT code, with a search for lower electronic states (96 atoms): 81 s on one H200.", "r²SCAN+rVV10 single points in our DFT code, with a search for lower electronic states and Berry phases (96 atoms): 302 s on 8 vCPUs (AMD EPYC).", "r²SCAN single points in our DFT code, with a search for lower electronic states and Berry phases (96 atoms): 514 s on 16 vCPUs (Intel Xeon).", "PBEsol single points in our DFT code, with a search for lower electronic states and Berry phases (96 atoms): 98 s on 16 vCPUs (AMD EPYC).", "LDA single points in our DFT code, with a search for lower electronic states and Berry phases (96 atoms): 117 s on 16 vCPUs (AMD EPYC)."]}